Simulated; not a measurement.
{"formula": "CdAl4Sb4S", "space_group": "R3m", "property": "vacancy", "of": {"defect": "Sb vacancy", "site": ["Sb", "3a", 0, 0, 0.9475], "ends_as": "Cd on Sb's site beside a vacancy of Cd", "charge": 0}, "method": {"name": "r²SCAN+rVV10 supercell, relaxed in a fixed cell", "program": "dft", "known_error": "In 25 pure metals the vacancy's energy was 0.3 eV from the measured one on average and up to 1.1 eV off, and five vacancies other than O's in compounds with a gap were 0.2 to 1.1 eV too low; no alloy or metallic compound was checked, and of magnetic compounds only two oxides, whose O vacancies were 0.3 and 0.9 eV too high."}, "notes": ["It is in a supercell of 70 atoms that repeats every 11.4 Å.", "In the compound the chemical potential of Sb is at most its element's, and wherever it is lower, the vacancy costs less by as much.", "Only the neutral defect was calculated, though in a crystal with a gap a charged one may cost less.", "An element's sites are numbered in the order in which the structure lists them.", "The values leave out spin–orbit coupling.", "The remaining notes are on the crystal's structure and ground state.", "Without spin–orbit coupling, a narrow gap in r²SCAN+rVV10 of a compound of Sb, Te, Hg or Tl can be too wide as well as too narrow.", "With spin–orbit coupling a gap in r²SCAN+rVV10 is usually too narrow, so it needn't be nearer the real one than the gap without."], "structure": {"cell": {"a": 4.325, "c": 52.529}, "sites": [["Cd", "3a", 0, 0, 0], ["Al", "3a", 0, 0, 0.1961], ["Al", "3a", 0, 0, 0.3936], ["Al", "3a", 0, 0, 0.5973], ["Al", "3a", 0, 0, 0.7948], ["Sb", "3a", 0, 0, 0.1452], ["Sb", "3a", 0, 0, 0.5465], ["Sb", "3a", 0, 0, 0.744], ["Sb", "3a", 0, 0, 0.9475], ["S", "3a", 0, 0, 0.3504]], "relaxed_in": "r²SCAN+rVV10", "starting_structure": "a calculated one, made by putting other elements into a structure from the Materials Project or the Crystallography Open Database and relaxing it with the learned potential PET-OMat"}, "values": {"formation_energy_with_its_atom_put_in_its_element_eV": 3.24, "the_same_with_no_atom_moved_eV": 4.36, "element_as": "rhombohedral Sb (space group R-3m)", "change_of_net_moment_muB": 1.0}, "ground_state": {"method": "r²SCAN+rVV10", "program": "dft", "energy_above_hull_meV_per_atom": 16, "magnetic_order": "none"}, "notes_on_the_results": {"notes": ["Of the sites that DFT relaxed, the cheapest is Sb4.", "Relaxing moves the nearest atoms: 3 Al by 0.18 Å outwards; 1 Cd by 2.59 Å inwards. One Cd atom moves into the empty site and leaves its own, so the defect is an antisite beside a vacancy of Cd. The distances that shorten by 0.4 Å or more, to under 3.6 Å, are 2 Al–Cd from 4.42 to 2.76 Å and 1 Al–Cd from 4.42 to 2.83 Å.", "The crystal's gap in r²SCAN+rVV10 is 0.99 eV, and the vacancy leaves 2.0 empty states in it, about 0.6 eV above the valence band (from 0.0 to 0.9 eV in this cell). Further empty levels lie down to about 0.1 eV under the conduction band, and its filled levels lie up to about 0.1 eV above the valence band, so any electrons that it frees lie there or lower.", "A learned potential (PET-OMat) gave DFT its first guesses, and found no other low minimum by pushing the atoms around this vacancy. From the undistorted crystal, DFT reached the same energy. Also relaxed: Sb2 from its first guess, 0.71 eV higher (its largest move is Al's 0.72 Å, its shortest new contact is Al–Al at 3.01 Å and its highest filled level lies about 0.3 eV above the valence band); Sb1, 0.72 eV higher (its largest move is Al's 0.66 Å, its shortest new contact is Al–Al at 3.04 Å and its highest filled level lies about 0.3 eV above the valence band); Sb2 from the undistorted crystal, 0.74 eV higher (its largest move is Al's 0.58 Å, its shortest new contact is Al–Al at 3.20 Å and its highest filled level lies about 0.3 eV above the valence band); Sb3, 0.85 eV higher."]}, "run_times": {"this_property": ["The learned potential PET-OMat, relaxations of a supercell with a vacancy (69 atoms, 4 defect positions): 97 s on 16 vCPUs (AMD EPYC).", "r²SCAN+rVV10 relaxation in a fixed cell, 17 runs (8 k-points): from 55 s (70 atoms, 5 steps) to 3.7 min (69 atoms, spin-polarised, 11 steps) on 16 vCPUs (AMD EPYC), summing to 39 min.", "r²SCAN+rVV10 single point, 24 runs: from 14 s (10 atoms, 168 k-points) to 3.0 min (69 atoms, 24 k-points, spin-polarised) on 16 vCPUs, summing to 32 min.", "r²SCAN+rVV10 single point (10 atoms, 56 k-points): 19 s on 4 vCPUs (AMD EPYC).", "Together these used 19 vCPU-hours.", "Its runs, timed or not, include those on the perfect crystal, but not any shared ones behind its element's energy."]}}